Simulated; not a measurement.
{"formula": "PdGeTe4", "space_group": "P2/m", "property": "orbital make-up of the electronic states", "method": {"name": "r²SCAN+rVV10, with Löwdin's projections of the states", "program": "our DFT code", "known_error": "In our tests on 61 crystals, our DFT code and VASP agreed within 0.05 eV on a centre and 1 point on a share nine times in ten, but another choice of orbitals often changes a share by 10 to 60% of itself, and typically moves a centre by 0.1 eV, or by 0.3 for an early metal's d and 0.7 for a metal's p."}, "notes": ["Our DFT code projects the states on free atoms' orbitals, made orthogonal by Löwdin's method, and our own script averages over energy, so counts and shares are approximate.", "A shell's centre is the mean energy of the middle 80% of its filled states, over all its element's atoms, and its marks are the means around their 10% and 90% points. Its count includes its share of the bonds, so a formally empty shell has one too.", "Energies are from the Fermi level, and states are counted down to −12 eV, or −17 for Ge 4s, Ge 4p, Te 5s and Te 5p. A shell may have gaps between its marks, so its centre is a mean and needn't be a level. Weight in a distant band can pull a mark far out, and the centre too.", "Densities of states are of both spins, and are converged to about 5%, except beside narrow peaks and in dips. Those at the Fermi level are averaged over about 0.1 eV, so beside a steep edge they take in its tail.", "The rest of the states lies in shells that aren't named, such as most elements' outer s, or in no orbital, as between the atoms. Most metals' empty p shells aren't projected on, so their neighbours' counts and shares take in part of that weight.", "These states are calculated without spin–orbit coupling, which would split Te 5p."], "values": {"filled_shells": {"Pd 4d": {"electrons_per_atom": 9.1, "centre_eV": -3.8, "lower_mark_eV": -5.2, "upper_mark_eV": -2.3}, "Ge 4s": {"electrons_per_atom": 1.7, "centre_eV": -8.33, "lower_mark_eV": -12.7, "upper_mark_eV": -2.6}, "Ge 4p": {"electrons_per_atom": 2.5, "centre_eV": null, "lower_mark_eV": null, "upper_mark_eV": -1.3}, "Te 5s": {"electrons_per_atom": 1.9, "centre_eV": -11.56, "lower_mark_eV": -13.1, "upper_mark_eV": -6.2}, "Te 5p": {"electrons_per_atom": 4.1, "centre_eV": -3.33, "lower_mark_eV": -6.4, "upper_mark_eV": -0.8}}, "states_at_the_fermi_level_per_eV_per_atom": 0.42, "mean_states_per_eV_per_atom_in_ranges_from_the_fermi_level": {"−1.5 to 0 eV": 0.5, "−0.3 to 0 eV": 0.37, "0 to 0.3 eV": 0.46, "0 to 1.5 eV": 0.53}, "shares_at_the_fermi_level_percent": {"Te 5p": 70, "Pd 4d": 11, "Ge 4p": 6, "Ge 4s": 5, "Te 5s": 4, "the rest": 3}, "states_at_the_fermi_level_per_eV_per_atom_of_its_element": {"Pd 4d": 0.27, "Ge 4s": 0.13, "Ge 4p": 0.16, "Te 5s": 0.028, "Te 5p": 0.44}}, "structure": {"cell": {"a": 5.333, "b": 4.09, "c": 7.023, "beta": 90.07}, "sites": [["Pd", "1a", 0, 0, 0], ["Ge", "1f", 0, 0.5, 0.5], ["Te", "2m", 0.2886, 0, 0.6815], ["Te", "2n", 0.2742, 0.5, 0.1539]], "relaxed_in": "r²SCAN+rVV10", "starting_structure": "a calculated one from the Alexandria database"}, "ground_state": {"method": "r²SCAN+rVV10", "program": "our DFT code", "energy_above_hull_meV_per_atom": 23, "magnetic_order": "none"}, "notes_on_the_results": {"notes": ["Part of Ge 4p lies far down, among the s bands, which pull its lower mark down to −11.9 eV, and can pull its centre too, which comes out at −4.48 eV, so neither is given as a value.", "Within 1.5 eV of the Fermi level the density of states, per eV and atom and averaged over about 0.1 eV, is highest (0.67) at −1.10 eV. Within 1.5 eV of the Fermi level it is lowest (0.37) at −0.20 eV."]}, "run_times": {"this_property": ["Our DFT code, r²SCAN+rVV10 single point with density of states (6 atoms, 315 k-points, 2,080-point k-mesh for the density of states): 26 s on 16 vCPUs (AMD EPYC)."]}}